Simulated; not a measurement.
{"formula": "Mg2Sn9O13", "space_group": "C2/m", "property": "Mössbauer parameters", "of": {"nucleus": "119Sn"}, "method": {"name": "r²SCAN", "program": "dft", "known_error": "In our tests its isomer shifts missed 27 measured ones by 0.12 mm/s on average, and its splittings were typically a quarter off, and too large for tin(II)."}, "notes": ["The parameters are for atoms at rest. Velocities are for the γ ray of 23.87 keV. The splitting has the sign of eQVzz, for the excited level's tabulated quadrupole moment Q of −132 mb (Stone, IAEA, INDC(NDS)-0833, 2021). A site's number counts its element's sites in the structure's order.", "The isomer shift is against CaSnO₃ or SnO₂, from the density at the nucleus by a straight line that is fitted to the measured shifts of 27 sites. How well it ranks similar crystals hasn't been tested.", "Spin–orbit coupling is left out, which can move the gradients at and beside Sn. In our tests it moved some heavy elements' by next to nothing, and Bi's in Bi₂Se₃ by over half."], "structure": {"cell": {"a": 15.89, "b": 3.153, "c": 16.152, "beta": 116.1}, "sites": [["Mg", "4i", 0.0802, 0, 0.2672], ["Sn", "2a", 0, 0, 0], ["Sn", "4i", 0.1928, 0, 0.5773], ["Sn", "4i", 0.3022, 0, 0.8226], ["Sn", "4i", 0.3599, 0, 0.1112], ["Sn", "4i", 0.4809, 0, 0.3702], ["O", "2d", 0, 0.5, 0.5], ["O", "4i", 0.0702, 0, 0.3879], ["O", "4i", 0.0902, 0, 0.1386], ["O", "4i", 0.1189, 0, 0.6621], ["O", "4i", 0.3223, 0, 0.7048], ["O", "4i", 0.4253, 0, 0.0187], ["O", "4i", 0.4791, 0, 0.2347]], "relaxed_in": "r²SCAN", "starting_structure": "a calculated one from the Alexandria database"}, "values": {"sites": {"Sn1": {"isomer_shift_mm_per_s": 0.2, "quadrupole_splitting_mm_per_s": -0.54, "Vzz_1e21_V_per_m2": 6.51, "asymmetry": 0.16, "Vzz_axis": "at 88° to its shortest bond (to O)"}, "Sn2": {"isomer_shift_mm_per_s": 2.89, "quadrupole_splitting_mm_per_s": -1.29, "Vzz_1e21_V_per_m2": 14.4, "asymmetry": 0.7, "Vzz_axis": "at 56° to its shortest bond (to O)"}, "Sn3": {"isomer_shift_mm_per_s": 2.84, "quadrupole_splitting_mm_per_s": 2.27, "Vzz_1e21_V_per_m2": -27.3, "asymmetry": 0.19, "Vzz_axis": "at 30° to its shortest bond (to O)"}, "Sn4": {"isomer_shift_mm_per_s": 2.61, "quadrupole_splitting_mm_per_s": -1.6, "Vzz_1e21_V_per_m2": 18.7, "asymmetry": 0.41, "Vzz_axis": "towards a neighbouring O"}, "Sn5": {"isomer_shift_mm_per_s": 0.18, "quadrupole_splitting_mm_per_s": -0.66, "Vzz_1e21_V_per_m2": 7.67, "asymmetry": 0.44, "Vzz_axis": "at 68° to its shortest bond (to O)"}}, "mean_isomer_shift_mm_per_s": 1.92}, "ground_state": {"method": "r²SCAN", "program": "dft", "energy_above_hull_meV_per_atom": 120, "magnetic_order": "none"}, "notes_on_the_results": {"notes": ["At Sn2, a coarser mesh of k-points changes the quadrupole splitting by 0.09 mm/s.", "At Sn4, a coarser mesh of k-points changes the quadrupole splitting by 0.09 mm/s.", "By Löwdin's projections, Sn2's valence shell holds 1.60 s and 1.65 p electrons, of which the p orbital along the axis of Vzz holds 0.39 electrons, and the two across it 0.63 each on average; Sn3's valence shell holds 1.56 s and 1.61 p electrons, of which the p orbital along the axis of Vzz holds 0.68 electrons, and the two across it 0.46 each on average; Sn4's valence shell holds 1.56 s and 1.81 p electrons, of which the p orbital along the axis of Vzz holds 0.44 electrons, and the two across it 0.68 each on average. These counts move charge from anions to cations, so they compare only between sites with like neighbours, and to about 0.03 electron. In our tests such counts followed large changes of a gradient, but not always those of about 10%. In a few test crystals an s electron was worth about +3.6 mm/s of shift, and a p electron −0.4."]}, "run_times": {"this_property": ["r²SCAN single point with electric field gradients, 2 runs (24 atoms): 26 s (324 k-points) and 48 s (576 k-points) on 16 vCPUs (AMD EPYC).", "r²SCAN single point (24 atoms, 324 k-points): 38 s on 16 vCPUs (AMD EPYC).", "Together these used 30 vCPU-minutes."]}}